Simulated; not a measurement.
{"formula": "Sr4BiO7", "space_group": "P2_1", "property": "spontaneous polarisation and its reversal", "method": {"name": "r²SCAN, by the Berry phase along a path from a relaxed non-polar structure, at 0 K", "program": "The DFT code, with our own scripts for that structure, the path, the branch and the barrier", "known_error": "In our tests on 22 ferroelectric phases, the polarisation at 0 K was typically 28% from the one measured at finite temperature and usually too high, by half or more in all five with barriers under 5 meV per atom. At worst it was 6.6 times the measured one in SrBi₂Ta₂O₉ and 3.5 times in Sn₂P₂S₆, or 1.9 and 2.3 times other published values, which we took up only after seeing those misses. No measurement tests the barrier or the field."}, "notes": ["The polarisation is the change from the reference, a non-polar structure halfway to the reversed crystal, on the one branch that the Berry phase follows over 6 points of a path from there to the crystal, which are interpolated and not relaxed. It is the charge that this route carries, and one that moves other atoms, or turns whole molecules, can give another size or the opposite sign.", "The reference was relaxed with its symmetry held, and is given with its own axes, origin and order of sites.", "The reference is the top of the path. Another route could be easier.", "The ideal field comes from the path's steepest slope of the energy against the polarisation, with the whole crystal turning over at once. Real crystals switch at far lower fields, by moving the walls between domains, if they don't break down first.", "Of six far references that were found, DFT was given only the two that a learned potential, PET-OMat, chose after relaxing each itself. No value here is the potential's.", "Where a cation has a lone pair, as Pb, Bi and Sn can, r²SCAN can greatly overstate the polar distortion, as it did in PbTiO₃ and Sn₂P₂S₆.", "Spin–orbit coupling, which the path leaves out, may narrow the gap along it, and if it closes the gap the polarisation doesn't hold.", "The remaining notes are on the crystal's structure and ground state.", "Where the moments lie on non-metals, the gap in r²SCAN can be far narrower than a hybrid functional's.", "r²SCAN can choose the wrong magnetic order, or give one to a crystal that really has none."], "caution": "Some of these results are doubtful; see the notes after them.", "structure": {"cell": {"a": 7.071, "b": 6.047, "c": 9.21, "beta": 99.97}, "sites": [["Sr", "2a", -0.0003, 0, 0.3805], ["Sr", "2a", 0.1154, 0.5428, 0.0794], ["Sr", "2a", 0.4023, 0.4968, 0.4404], ["Sr", "2a", 0.4898, 0.4914, 0.871], ["Bi", "2a", 0.2436, 0.003, 0.7525], ["O", "2a", 0.048, 0.4389, 0.3351], ["O", "2a", 0.166, 0.2999, 0.8628], ["O", "2a", 0.2151, 0.8383, 0.9449], ["O", "2a", 0.2645, 0.1896, 0.5664], ["O", "2a", 0.3187, 0.8845, 0.3212], ["O", "2a", 0.3231, 0.7135, 0.6492], ["O", "2a", 0.4617, 0.5513, 0.16]], "relaxed_in": "r²SCAN", "starting_structure": "a calculated one from the Alexandria database"}, "values": {"spontaneous_polarisation_μC_per_cm2": 5.8, "switching_barrier_upper_bound_meV_per_atom": 18.2, "polar_well_depth_upper_bound_meV_per_atom": 18.2, "ideal_switching_field_upper_bound_MV_per_cm": 62.1, "its_components_along_the_axes_μC_per_cm2": {"b": 5.8}, "quanta_between_branches_μC_per_cm2": {"b": 25.0}, "shifts_along_the_polarisation_Å": {"Sr1": 0.05, "Sr2": 0.24, "Sr3": 0.15, "Sr4": 0.05, "Bi": 0.09, "O1": -0.08, "O2": 0.18, "O3": 0.28, "O4": 0.03, "O5": -0.63, "O6": 0.05, "O7": 0.17}, "reference_band_gap_eV": 1.19, "reference_energy_above_the_crystal_meV_per_atom": 18.2, "reference_structure": {"space_group": "P2_1/c", "cell": {"a": 7.113, "b": 6.015, "c": 10.56, "beta": 120.77}, "sites": [["Sr", "4e", 0.1068, 0.0044, 0.3703], ["Sr", "4e", 0.4664, 0.0153, 0.8249], ["Bi", "2a", 0, 0, 0], ["O", "2d", 0.5, 0, 0.5], ["O", "4e", 0.1936, 0.7171, 0.1163], ["O", "4e", 0.197, 0.0358, 0.9055], ["O", "4e", 0.2167, 0.1961, 0.1788]]}}, "ground_state": {"method": "r²SCAN", "program": "dft", "energy_above_hull_meV_per_atom": 52, "magnetic_order": "ferromagnetic", "kind_of_order_is_decided_in_this_method": false}, "notes_on_the_results": {"notes": ["The shifts of the crystal's sites run from the reference to the crystal, and are measured from the mean of the O atoms. The largest shift in any direction is 0.97 Å, of O.", "The path has a gap at every point that was calculated.", "Another reference, in space group P2_1/m, lies 20.9 meV per atom above the crystal. Its unrelaxed path's barrier is 20.9 meV per atom. It gives the same polarisation.", "The search went on to far references, which take a large shear, or a shift of over 1.2 Å for some atom or 0.56 Å as a root mean square. Their paths' values are printed only for comparison, since a real crystal may well not switch by so long a route.", "A far one, in space group C222_1, lies 122 meV per atom above the crystal. Its unrelaxed path's barrier is 181 meV per atom, and it carries 6.7 μC/cm².", "A far one, in space group Immm, lies 202 meV per atom above the crystal. Its unrelaxed path's barrier is 211 meV per atom, and it carries 5.8 μC/cm².", "The remaining notes are on the crystal's structure and ground state.", "The magnetic order is undecided, since the lowest states are too close to rank with confidence."]}, "run_times": {"this_property": ["r²SCAN relaxation, 9 runs (24 atoms, spin-polarised): from 14 s (48 k-points, 2 steps) to 50 s (48 k-points, 8 steps) on 16 vCPUs (AMD EPYC), summing to 4.5 min.", "r²SCAN single point, 3 runs (24 atoms, spin-polarised): from 18 s to 31 s (both of those: 96 k-points) on 16 vCPUs (AMD EPYC), summing to 79 s.", "r²SCAN single point (12 atoms, 192 k-points, spin-polarised): 20 s on 4 vCPUs (AMD EPYC).", "r²SCAN single point with band energies, 11 runs (spin-polarised): from 11 s (12 atoms, 192 k-points, bands at 17 k-points) to 84 s (24 atoms, 90 k-points, bands at 87 k-points) on 16 vCPUs (AMD EPYC), summing to 6.3 min.", "r²SCAN single point with Berry-phase polarisation, 33 runs (24 atoms, spin-polarised): from 73 s (60 k-points) to 2.3 min (4×4×4 k-mesh) on 16 vCPUs, summing to 61 min.", "The learned potential PET-OMat, screening of polarisation-switching paths (24 atoms, 6 paths): 49 s on 4 vCPUs (AMD EPYC).", "Together these used 19 vCPU-hours."]}}